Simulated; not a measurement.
{"formula": "CeNi2Al3", "space_group": "P6/mmm", "property": "a calculation that gave no result", "of": "relaxed structure and ground state", "method": {"name": "OFR2", "program": "VASP 6.6.1", "in_general": "The crystal is relaxed with density functional theory in VASP, a plane-wave PAW code, using OFR2, a meta-GGA functional that takes the density's Laplacian in place of the orbitals' kinetic energy, with spin. DFT starts from a learned potential's guess (PET-MAD or PET-OMat) where that lies near the starting structure, and from the starting structure too where the guess goes far. A few collinear magnetic orders are tried wherever a moment survives, and the relaxation keeps the starting symmetry unless such an order lowers it. All this is at 0 K, for perfectly ordered crystals, without zero-point energy, spin–orbit coupling, a Hubbard U or long-range dispersion forces. VASP gives the energies, forces and stresses, and our own optimiser moves the atoms and the cell, with the stress corrected for the finite cutoff. In our tests 14 of 17 magnets with up to four atoms gave a result, for 4 to 38 core-hours each, and most larger ones hadn't after three hours on 16 CPUs. Its stress missed its energy's slope by enough to move the volumes of elemental H, Mn and Fe by 4 to 5%, and its forces on Zr were noisy by up to 0.08 eV/Å. Two elements that it doesn't take here converged in it to energies that seem too low by over 0.1 eV per atom, and a compound could do the same."}, "notes": ["Its times may leave out other runs that it had begun."], "structure": {"relaxed_in": null, "starting_structure": "a calculated one from the Materials Project", "before_relaxation": {"space_group": "P6/mmm", "cell": {"a": 5.25, "c": 4.016}, "sites": [["Ce", "1a", 0, 0, 0], ["Ni", "2c", "1/3", "2/3", 0], ["Al", "3g", 0.5, 0, 0.5]]}}, "notes_on_the_results": {"notes": ["The electrons did not reach self-consistency."]}, "run_times": {"this_calculation": ["VASP, OFR2 single point, with its SCF unconverged, 2 runs (6 atoms, 80 k-points, spin-polarised, light settings): 25 to 44 min each on 4 vCPUs (AMD EPYC).", "VASP, check of an input that wasn't run, unfinished: 3 s on 4 vCPUs (AMD EPYC).", "Together these used 4.6 vCPU-hours."]}}